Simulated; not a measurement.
{"material": "amorphous HfAl₂O₅", "defect": "N in place of O", "method": "These results are calculated by density functional theory, in the hybrid HSE06 unless a key names another functional. The film is modelled by 6 periodic cells, with no surface, which were chosen from 8 for a low energy and a wide gap. First the learned potential PET-MAD-S 1.6 quenched them from the melt at about 70 K/ps, with springs to keep hot anions from pairing. r²SCAN then aged each by keeping whichever of over 100 local disturbances lowered it, and r²SCAN+rVV10 relaxed it to zero stress. Plain r²SCAN then relaxed its atoms once more. Each site is a random O atom of a cell. The film only relaxes about the defect, and isn't melted or annealed with it, so an impurity that was there during growth may be bonded otherwise. Our plane-wave PAW DFT code relaxed each charge at fixed volume and spin, first in r²SCAN (500 eV) from distorted starts and from the neighbouring charges' structures, and then in HSE06 (450 eV) from the best of those, at the k-point (¼, ¼, ¼), with Γ too for the band edges. Spin–orbit coupling and zero-point motion are left out. Charged cells have Kumagai and Oba's correction, and vertical levels that of Gake et al., both in our own code, with the film's dielectric constants from perturbation theory in r²SCAN, at Γ in one to three of its cells.", "known_error": "In our tests, mostly on vacancies, H and main-group guests in oxides and nitrides, a site's thermodynamic level in HSE06 moved by 0.05 eV in VASP at the same structures (root mean square), by 0.2 in a cell four times as large, and by 0.2 with 60% more starts, which moved a mean of six sites by 0.1. Most hardly moved, and a few by 1 eV or more. Those starts moved HSE06's vertical levels by 0.4 eV, and formation energies in both HSE06 and r²SCAN by 0.2, apart from two sites in Si₃N₄. Where we compared them, HSE06's gaps of such cells lay from about 1.5 eV under measured ones (SiO₂ and AlN) to about 1 over (Nb₂O₅), so whether a level near an edge is in a real film's gap isn't settled.", "check_against_measurements": "In HSE06, eleven vertical levels in amorphous oxides were 0.9 eV from measured absorption, photoemission and detrapping energies (root mean square), which misses our bar of 0.6, though an absorption also has the attraction that these leave out. The error in a change was 1.2 eV, against 2.1 for predicting none. HSE06's thermodynamic levels in two silicate glasses failed against redox potentials in melts: under 80% of pairs were in order, and changes were worse than predicting none. A melt compensates each charge and these cells don't, and the errors follow the defect's charge, by about 1 eV for each unit.", "definitions": "A level is the Fermi level at which two relaxed charges are equal in energy, whatever barrier lies between them. A vertical level keeps the atoms of its first charge, and has no attraction between electron and hole. Each method's edges are its own highest filled and lowest empty levels of the same cell with nothing added. They can be tail states, and they and the film's own traps can lie on the miscoordinated atoms that a fast quench leaves. U is the level at which a charge gains an electron less that at which it loses one. It is given only at sites where every carrier is on or beside the defect, so its mean needn't be the difference of the mean levels. A carrier counts as spread if under about half of it lies in a sphere of 15 atoms' volume. So small a cell can't hold a shallow, hydrogen-like state. A state with no unpaired electron is spin-restricted. Each method has its own state of each charge, which is the lowest that it found, except that one with a spread carrier has to be 0.7 eV lower to count, and one with a carrier trapped elsewhere 0.5 eV. Charges that weren't tried can be lower, as the film itself can trap further carriers. A bond is any contact within 0.45 Å of the covalent radii's sum that no third atom bridges at over 80°. Formation energies have the Fermi level at the method's own valence edge, and exchange atoms with N₂ molecules and O₂ molecules. They leave out what the glass itself gained, where undoing the defect shows a gain. An atom's spin or share is that in its Voronoi cell.", "charges_tried": ["+1", "0", "−1"], "site": "6 of 6", "place_angstrom": [3.62, 1.88, 6.47], "bonds_of_the_O_that_was_there_in_r2scan": "Hf at 2.01, Hf at 2.07, Hf at 2.10 Å", "the_host_cells_atoms_by_number_of_bonds_in_r2scan": {"Al": {"4": 12, "5": 16}, "Hf": {"5": 1, "6": 6, "7": 6, "8": 1}, "O": {"2": 1, "3": 59, "4": 10}}, "structure_before_relaxing_made_from_the_r2scan_host": {"lattice_angstrom": [[10.791, 0.1, -0.042], [0.098, 10.955, 0.252], [-0.041, 0.252, 10.757]], "positions_angstrom": {"Al1": [6.26, 1.24, 0.0], "Al2": [2.2, 8.17, 2.0], "Al3": [8.25, 2.68, 8.55], "Al4": [1.73, 4.39, 8.65], "Al5": [5.03, 7.85, 1.93], "Al6": [6.22, 3.87, 6.17], "Al7": [8.32, 8.06, 10.44], "Al8": [5.21, 2.36, 2.54], "Al9": [2.79, 6.66, 9.93], "Al10": [5.79, 10.55, 2.61], "Al11": [7.37, 8.32, 4.0], "Al12": [9.44, 3.88, 0.47], "Al13": [7.8, 1.38, 5.52], "Al14": [8.97, 5.98, 2.09], "Al15": [10.79, 7.15, 8.44], "Al16": [3.87, 10.4, 11.01], "Al17": [1.21, 5.73, 1.28], "Al18": [8.58, 11.52, 2.58], "Al19": [5.78, 8.23, 9.68], "Al20": [8.44, 5.61, 4.8], "Al21": [10.71, 4.69, 6.47], "Al22": [3.26, 4.06, 3.18], "Al23": [4.01, 8.1, 4.74], "Al24": [6.09, 8.08, 6.47], "Al25": [4.8, 5.66, 8.22], "Al26": [1.66, 9.48, 9.8], "Al27": [0.92, 7.46, 5.62], "Al28": [5.47, 5.59, 3.84], "Hf29": [10.23, 8.89, 2.64], "Hf30": [9.37, 9.44, 5.95], "Hf31": [7.17, 10.64, 8.34], "Hf32": [10.33, 0.57, 7.71], "Hf33": [10.05, 2.88, 3.55], "Hf34": [2.32, 0.38, 2.7], "Hf35": [3.43, 1.25, 8.37], "Hf36": [2.83, 5.14, 5.9], "Hf37": [5.97, 4.76, 0.58], "Hf38": [10.67, 1.09, 0.13], "Hf39": [4.91, 0.54, 5.57], "Hf40": [1.71, 1.91, 5.59], "Hf41": [2.41, 3.09, 0.57], "Hf42": [7.77, 5.65, 8.47], "O43": [0.86, 5.72, 5.5], "O44": [2.72, 6.77, 0.94], "O45": [7.21, 1.45, 9.35], "O46": [5.57, 7.2, 4.8], "O47": [9.09, 5.53, 6.43], "O48": [10.81, 8.14, 6.98], "O49": [5.6, 0.9, 3.52], "O50": [2.68, 7.49, 5.71], "O51": [5.9, 4.79, 9.34], "O52": [7.29, 10.73, 6.12], "O53": [8.58, 4.13, 9.64], "O54": [1.34, 9.62, 2.91], "O55": [8.56, 1.6, 7.09], "O56": [5.67, 6.25, 2.12], "O57": [6.11, 2.66, 1.03], "O58": [10.48, 11.08, 5.95], "O59": [9.45, 4.78, 3.56], "O60": [13.15, 9.38, 0.61], "O61": [-0.23, 8.3, 4.61], "O62": [5.24, 0.49, 7.6], "O63": [3.12, 10.33, 9.27], "O64": [6.23, 6.52, 7.42], "O65": [3.43, 2.3, 2.33], "O66": [1.74, 5.21, 10.32], "O67": [4.63, 0.95, 10.21], "O68": [6.18, 8.89, 2.85], "O69": [10.48, 3.11, 5.49], "O70": [4.88, 9.38, 5.66], "O71": [2.99, 0.43, 4.6], "O72": [7.94, 4.74, 1.31], "O73": [0.72, 7.22, 2.28], "O74": [6.04, 8.93, 8.05], "O75": [3.65, 8.19, 3.02], "O76": [0.9, 1.64, 3.52], "O77": [6.84, 4.92, 4.86], "O78": [8.54, 1.55, 3.9], "O79": [2.66, 2.94, 9.29], "O80": [6.27, 2.23, 5.59], "O81": [9.27, 2.2, 1.54], "O82": [0.21, 5.32, 8.19], "O83": [8.55, 9.76, 3.69], "O84": [9.18, 7.19, 9.13], "O85": [7.08, 11.22, 1.61], "O86": [5.12, 3.91, 3.25], "O87": [10.29, 5.37, 1.04], "O88": [7.38, 3.86, 7.48], "O89": [9.89, 10.69, 1.68], "O90": [5.02, 8.71, 0.38], "O91": [1.57, 3.71, 6.96], "O92": [3.66, 5.63, 4.08], "O93": [1.4, 7.78, 9.37], "O94": [8.26, 6.88, 3.54], "O95": [2.59, 3.49, 4.71], "O96": [9.1, 9.95, 7.92], "O97": [0.3, 10.55, 9.79], "O98": [7.71, 8.2, 5.74], "O99": [4.42, 7.06, 9.39], "O100": [9.05, 7.74, 1.29], "O101": [0.27, 3.23, 10.95], "O102": [1.8, 1.01, 0.75], "O103": [1.81, 4.34, 2.19], "O104": [6.94, 6.92, 10.24], "O105": [2.96, 5.63, 8.12], "O106": [7.37, 9.47, 10.03], "O107": [9.83, 1.94, 9.12], "O108": [1.49, 0.99, 7.46], "O109": [4.17, 10.64, 2.01], "O110": [4.07, 4.28, 0.65], "O111": [4.7, 4.6, 6.67], "N112": [3.62, 1.88, 6.47]}}, "gap_in_hse06_ev": 5.51, "gap_in_r2scan_ev": 4.44, "levels": [{"charges": "+1/0", "above_valence_edge_in_hse06_ev": 2.26, "below_conduction_edge_in_hse06_ev": 3.25, "above_valence_edge_in_r2scan_ev": 1.25}, {"charges": "0/−1", "above_valence_edge_in_hse06_ev": 2.02, "below_conduction_edge_in_hse06_ev": 3.49, "above_valence_edge_in_r2scan_ev": 1.26}, {"charges": "+1/−1", "above_valence_edge_in_hse06_ev": 2.14, "below_conduction_edge_in_hse06_ev": 3.37, "above_valence_edge_in_r2scan_ev": 1.26}], "vertical_levels": [{"from_charge": "0", "to_charge": "+1", "above_valence_edge_in_hse06_ev": 0.0, "below_conduction_edge_in_hse06_ev": 5.51, "notes_on_hse06": ["Here it lies within the valence band."]}, {"from_charge": "0", "to_charge": "−1", "above_valence_edge_in_hse06_ev": 3.37, "below_conduction_edge_in_hse06_ev": 2.14}, {"from_charge": "−1", "to_charge": "0", "above_valence_edge_in_hse06_ev": 0.7, "below_conduction_edge_in_hse06_ev": 4.81}], "u_by_charge_in_hse06_ev": {"0": -0.23}, "states_in_hse06": [{"charge": "+1", "unpaired_electrons": 0, "carriers": "on or beside the defect", "lowest_of_the_charges_tried_at_fermi_levels": "below 2.14 eV", "formation_energy_in_hse06_ev": 3.41, "formation_energy_in_r2scan_ev": 4.32, "correction_included_in_hse06_ev": 0.13, "bonds_of_the_added_N": "O at 1.49, Hf at 2.05, Hf at 2.21, Hf at 2.24 Å", "new_bonds_between_anions": ["O71–N112 at 1.49 Å"], "other_minima": [{"uncorrected_energy_over_this_in_hse06_ev": 0.11, "unpaired_electrons": 0}, {"uncorrected_energy_over_this_in_hse06_ev": 0.82, "unpaired_electrons": 2}], "unpaired_electrons_tried_in_either_method": [0, 2], "starts": {"HSE06": 3, "r²SCAN": 14}, "largest_force_ev_per_angstrom": 0.025, "relaxed_positions_of_atoms_that_moved_over_0.15_angstrom": {"Al10": [5.66, 10.45, 2.57], "Al11": [7.24, 8.2, 4.0], "Al12": [9.59, 3.98, 0.36], "Al13": [8.13, 1.23, 5.56], "Al18": [8.41, 11.2, 2.72], "Hf33": [9.9, 2.87, 3.41], "Hf35": [3.36, 1.17, 8.19], "Hf39": [5.26, 0.39, 5.57], "Hf40": [1.43, 2.07, 5.59], "O55": [8.39, 1.47, 7.3], "O58": [9.98, 11.25, 5.93], "O62": [5.29, 0.69, 7.6], "O69": [10.3, 3.17, 5.5], "O71": [2.79, 0.56, 4.88], "O78": [8.46, 1.49, 3.76], "O80": [6.52, 2.12, 5.53], "O81": [9.48, 2.46, 1.45], "O101": [0.4, 3.29, 10.68], "O102": [1.74, 1.08, 0.89], "O108": [1.33, 0.98, 7.37], "O111": [4.73, 4.45, 6.65], "N112": [3.47, 1.32, 5.96]}}, {"charge": "0", "unpaired_electrons": 1, "carriers": "on or beside the defect", "formation_energy_in_hse06_ev": 5.67, "formation_energy_in_r2scan_ev": 5.57, "bonds_of_the_added_N": "Hf at 2.09, Hf at 2.11, Hf at 2.11 Å", "atoms_with_most_spin": [{"atom": "N112", "spin": 0.8}], "unpaired_electrons_tried_in_either_method": [1], "starts": {"HSE06": 1, "r²SCAN": 12}, "largest_force_ev_per_angstrom": 0.022}, {"charge": "−1", "unpaired_electrons": 0, "lowest_of_the_charges_tried_at_fermi_levels": "above 2.14 eV", "formation_energy_in_hse06_ev": 7.69, "formation_energy_in_r2scan_ev": 6.83, "correction_included_in_hse06_ev": 0.13, "bonds_of_the_added_N": "Hf at 2.00, Hf at 2.01, Hf at 2.02 Å", "unpaired_electrons_tried_in_either_method": [0], "starts": {"HSE06": 1, "r²SCAN": 7}, "largest_force_ev_per_angstrom": 0.029}]}